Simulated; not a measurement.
{"formula": "NaV3(PO4)3", "space_group": "Ima2", "property": "surface energy and work function", "of": {"face": "(1 0 0)", "termination": "half a plane of O, with half a plane of NaPO2 at 1.25 Å, half a plane of O at 2.50 Å and VO2 at 2.77 Å beneath it as cut"}, "method": {"name": "r²SCAN on a slab", "program": "dft", "known_error": "In our r²SCAN tests on four faces of Fe and Ni, work functions were 0.25 to 1.0 eV too low, and Fe's mean surface energy matched measurement; other magnets' are untested."}, "notes": ["The slab was started in the crystal's magnetic order, and no other was tried at the face.", "The surface stress is rough: in our test on one face of a metal, it went from 0.8 to 1.9 N/m with the mesh and the thickness.", "The moments are sizes, for each element's outermost atoms, however deep those lie. Each is within a sphere whose radius is about 0.4 of its atom's shortest bond, so a change in that bond at the face changes the value by that alone.", "The cut isn't flat, but goes round some atoms.", "The cut breaks 8.9 V–O (2.06 to 2.10 Å) and 5.9 Na–O (2.60 to 2.91 Å) bonds per nm², for the two new faces together.", "The slab's atoms weren't shaken in DFT, so any distortion that orders the orbitals at the face may have been missed. In our tests with a U on six faces whose ions have a choice of orbitals, shaking lowered two surface energies, by 12 and 23%.", "The slab is bare and stoichiometric. A learned potential (PET-OMat) chose its cut and starting positions, from which r²SCAN relaxed it. A reconstruction may have been missed, and no other thickness was tried.", "The remaining notes are on the crystal's structure and ground state.", "r²SCAN can choose the wrong magnetic order, or give one to a crystal that really has none."], "caution": "Some of these results are doubtful; see the notes after them.", "structure": {"cell": {"a": 13.195, "b": 6.419, "c": 10.557}, "sites": [["Na", "4b", 0.25, 0.1012, 0], ["V", "4a", 0, 0, 0.4852], ["V", "8c", 0.1339, 0.7454, 0.7327], ["P", "4b", 0.25, 0.5798, 0.9833], ["P", "8c", 0.0723, 0.2473, 0.7356], ["O", "4b", 0.25, 0.7222, 0.862], ["O", "4b", 0.25, 0.7353, 0.0969], ["O", "8c", 0.0054, 0.7103, 0.8455], ["O", "8c", 0.0089, 0.7073, 0.1267], ["O", "8c", 0.1352, 0.0643, 0.1989], ["O", "8c", 0.1357, 0.0582, 0.7653], ["O", "8c", 0.1551, 0.0534, 0.4846]], "relaxed_in": "r²SCAN", "starting_structure": "a measured one from the Crystallography Open Database", "slab": {"atoms": 76, "thickness_A": 13.2, "surface_cell": {"a": 6.42, "b": 10.56, "gamma": 90.0}}}, "values": {"surface_energy_J_per_m2": 0.86, "work_function_eV": 5.01, "tensile_surface_stress_averaged_over_directions_N_per_m": 0.6, "outer_atoms_move_out_from_slab_middle_A": {"O": -0.11}, "moment_within_spheres_of_topmost_atoms_μB": {"V": 1.57}, "their_moment_within_spheres_in_the_crystal_μB": {"V": 1.79}}, "ground_state": {"method": "r²SCAN", "program": "dft", "energy_above_hull_meV_per_atom": 0, "magnetic_order": "antiferromagnetic"}, "notes_on_the_results": {"notes": ["In r²SCAN+U (U = 1 eV on V) the crystal has a gap of 0.08 eV. Here it's relaxed and cut without the U, which our slabs keep only for closed shells, or for magnets with a clear gap. The slab's d or f electrons may still have settled in other orbitals than the crystal's, which isn't checked directly.", "The remaining notes are on the crystal's structure and ground state.", "The crystal's relaxation began in space group Imma with 38 atoms in the primitive cell, and didn't keep that symmetry.", "Against the structure on which the magnetic orders were first compared, the lowest one's relaxation shifts atoms by up to 0.16 Å.", "Without a U, the gap in r²SCAN of a compound with moments on an open d shell can be several times too narrow."]}, "run_times": {"this_property": ["The learned potential PET-OMat, first guess at the structure, which DFT may not use (38 atoms): 14 s on 4 vCPUs (AMD EPYC).", "The learned potential PET-OMat, screening and relaxations of candidate slabs, 4 runs: from 2.1 min (at most 96 atoms, 1 face) to 13 min (at most 197 atoms, 8 faces) on 16 vCPUs (AMD EPYC), summing to 25 min.", "r²SCAN relaxation in a fixed cell, 4 runs (76 atoms, spin-polarised, cell with vacuum): from 5.0 min to 15 min (both of those: 24 k-points, 9 steps) on 16 vCPUs, summing to 37 min.", "r²SCAN single point, 7 runs (spin-polarised): from 6.3 min (76 atoms, 54 k-points, cell with vacuum) to 15 min (38 atoms, 540 k-points) on 16 vCPUs (Intel Xeon), summing to 68 min.", "Together these used 35 vCPU-hours.", "These runs were for 4 cuts of its faces together."]}}